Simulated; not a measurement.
{"formula": "C12H20N6O2", "space_group": "P-1", "property": "electric field gradients and quadrupole couplings", "method": {"name": "r²SCAN+rVV10", "program": "dft", "known_error": "In our tests on 74 crystals, 83 quadrupole couplings of various elements lay typically 10% from the measured ones, and within 25% four times in five, though small ones can be far off."}, "notes": ["The gradients are for atoms at rest. Vzz is the tensor's principal value of largest size. A coupling is the size of eQVzz/h, for the isotope's tabulated quadrupole moment Q (Stone, IAEA, INDC(NDS)-0833, 2021). A site's number counts its element's sites in the structure's order.", "Our tests had no ²H, and no ¹⁴N in a molecule. Where water or a CH₃, NH₃ or NH₄ group turns, a measured coupling is an average, and can be far smaller.", "The remaining notes are on the crystal's structure and ground state.", "In a crystal of molecules, the gap in r²SCAN+rVV10 was typically 35 to 45% narrower than by G₀W₀ in our tests."], "caution": "Some of these results are doubtful; see the notes after them.", "values": {"sites": {"C1": {"Vzz_1e21_V_per_m2": -2.18, "asymmetry": 0.04}, "C2": {"Vzz_1e21_V_per_m2": 3.78, "asymmetry": 0.29}, "C3": {"Vzz_1e21_V_per_m2": 0.7, "asymmetry": 0.81}, "C4": {"Vzz_1e21_V_per_m2": 1.16, "asymmetry": 0.21}, "C5": {"Vzz_1e21_V_per_m2": 1.43, "asymmetry": 0.81}, "C6": {"Vzz_1e21_V_per_m2": -0.53, "asymmetry": 0.38}, "H1": {"Vzz_1e21_V_per_m2": 2.69, "asymmetry": 0.07, "isotope": "2H", "quadrupole_coupling_size_MHz": 0.186, "highest_NQR_line_MHz": 0.143}, "H2": {"Vzz_1e21_V_per_m2": 2.66, "asymmetry": 0.03, "isotope": "2H", "quadrupole_coupling_size_MHz": 0.184, "highest_NQR_line_MHz": 0.139}, "H3": {"Vzz_1e21_V_per_m2": 2.74, "asymmetry": 0.03, "isotope": "2H", "quadrupole_coupling_size_MHz": 0.19, "highest_NQR_line_MHz": 0.143}, "H4": {"Vzz_1e21_V_per_m2": 2.74, "asymmetry": 0.03, "isotope": "2H", "quadrupole_coupling_size_MHz": 0.189, "highest_NQR_line_MHz": 0.143}, "H5": {"Vzz_1e21_V_per_m2": 2.61, "asymmetry": 0.06, "isotope": "2H", "quadrupole_coupling_size_MHz": 0.18, "highest_NQR_line_MHz": 0.138}, "H6": {"Vzz_1e21_V_per_m2": 2.62, "asymmetry": 0.22, "isotope": "2H", "quadrupole_coupling_size_MHz": 0.181, "highest_NQR_line_MHz": 0.146}, "H7": {"Vzz_1e21_V_per_m2": 2.7, "asymmetry": 0.04, "isotope": "2H", "quadrupole_coupling_size_MHz": 0.187, "highest_NQR_line_MHz": 0.142}, "H8": {"Vzz_1e21_V_per_m2": 2.83, "asymmetry": 0.04, "isotope": "2H", "quadrupole_coupling_size_MHz": 0.195, "highest_NQR_line_MHz": 0.148}, "H9": {"Vzz_1e21_V_per_m2": 2.67, "asymmetry": 0.01, "isotope": "2H", "quadrupole_coupling_size_MHz": 0.184, "highest_NQR_line_MHz": 0.139}, "H10": {"Vzz_1e21_V_per_m2": 2.75, "asymmetry": 0.04, "isotope": "2H", "quadrupole_coupling_size_MHz": 0.19, "highest_NQR_line_MHz": 0.144}, "O": {"Vzz_1e21_V_per_m2": 12.1, "asymmetry": 0.81, "isotope": "17O", "quadrupole_coupling_size_MHz": 7.49, "highest_NQR_line_MHz": 2.04}, "N1": {"Vzz_1e21_V_per_m2": 8.37, "asymmetry": 0.9, "Vzz_axis": "at 55° to its shortest bond (to C)", "isotope": "14N", "quadrupole_coupling_size_MHz": 4.13, "highest_NQR_line_MHz": 4.04}, "N2": {"Vzz_1e21_V_per_m2": -6.56, "asymmetry": 0.02, "Vzz_axis": "at 89° to its shortest bond (to C)", "isotope": "14N", "quadrupole_coupling_size_MHz": 3.24, "highest_NQR_line_MHz": 2.45}, "N3": {"Vzz_1e21_V_per_m2": -7.85, "asymmetry": 0.76, "Vzz_axis": "at 88° to the line to its nearest atom, an H", "isotope": "14N", "quadrupole_coupling_size_MHz": 3.88, "highest_NQR_line_MHz": 3.65}}}, "structure": {"cell": {"a": 6.296, "b": 7.164, "c": 7.663, "alpha": 93.66, "beta": 109.47, "gamma": 94.28}, "sites": [["C", "2i", 0.0316, 0.255, 0.4711], ["C", "2i", 0.1543, 0.8137, 0.8801], ["C", "2i", 0.2319, 0.6317, 0.9615], ["C", "2i", 0.2499, 0.3463, 0.4712], ["C", "2i", 0.3151, 0.895, 0.6342], ["C", "2i", 0.4703, 0.5967, 0.9692], ["H", "2i", -0.0135, 0.8359, 0.8854], ["H", "2i", 0.113, 0.5127, 0.8807], ["H", "2i", 0.2294, 0.4829, 0.4151], ["H", "2i", 0.2225, 0.638, 0.102], ["H", "2i", 0.2727, 0.9338, 0.9571], ["H", "2i", 0.3179, 0.913, 0.3605], ["H", "2i", 0.32, 0.2591, 0.3859], ["H", "2i", 0.3681, 0.3652, 0.6135], ["H", "2i", 0.4066, 0.2934, 0.9373], ["H", "2i", 0.4857, 0.6079, 0.8317], ["O", "2i", 0.5005, 0.0234, 0.2626], ["N", "2i", 0.0183, 0.774, 0.3798], ["N", "2i", 0.1434, 0.8143, 0.6874], ["N", "2i", 0.2348, 0.8636, 0.4464]], "relaxed_in": "r²SCAN+rVV10", "starting_structure": "a measured one from the Crystallography Open Database"}, "ground_state": {"method": "r²SCAN+rVV10", "program": "dft", "energy_above_hull_meV_per_atom": 142, "magnetic_order": "none"}, "notes_on_the_results": {"notes": ["By Löwdin's projections, N1's p orbital along the axis of Vzz holds 0.98 electrons, and the two across it 1.41 each on average; N2's p orbital along the axis of Vzz holds 1.52 electrons, and the two across it 1.20 each on average; N3's p orbital along the axis of Vzz holds 1.58 electrons, and the two across it 1.19 each on average. These counts move charge from anions to cations, so they compare only between sites with like neighbours, and to about 0.03 electron. In our tests such counts followed large changes of a gradient, but not always those of about 10%.", "Where the asymmetry is near 1, Vzz's sign and axis say little."]}, "run_times": {"this_property": ["r²SCAN+rVV10 single point with electric field gradients (40 atoms, 144 k-points): 13 s on 16 vCPUs (AMD EPYC).", "r²SCAN+rVV10 single point (40 atoms, 144 k-points): 21 s on 16 vCPUs (AMD EPYC).", "Together these used 9.1 vCPU-minutes."]}}